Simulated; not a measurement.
{"formula": "AgSnNb2S4", "space_group": "P-3m1", "property": "Mössbauer parameters", "of": {"nucleus": "119Sn"}, "method": {"name": "r²SCAN", "program": "dft", "known_error": "In our tests its isomer shifts missed 27 measured ones by 0.12 mm/s on average, and its splittings were typically a quarter off, and too large for tin(II)."}, "notes": ["The parameters are for atoms at rest. Velocities are for the γ ray of 23.87 keV. The splitting has the sign of eQVzz, for the excited level's tabulated quadrupole moment Q of −132 mb (Stone, IAEA, INDC(NDS)-0833, 2021).", "The isomer shift is against CaSnO₃ or SnO₂, from the density at the nucleus by a straight line that is fitted to the measured shifts of 27 sites. How well it ranks similar crystals hasn't been tested.", "Spin–orbit coupling is left out, which can move the gradients at and beside Sn. In our tests it moved some heavy elements' by next to nothing, and Bi's in Bi₂Se₃ by over half."], "values": {"sites": {"Sn": {"isomer_shift_mm_per_s": 3.08, "quadrupole_splitting_mm_per_s": -1.18, "Vzz_1e21_V_per_m2": 14.2, "asymmetry": 0, "Vzz_axis": "along c (towards a neighbouring S)"}}}, "structure": {"cell": {"a": 3.349, "c": 16.588}, "sites": [["Ag", "1a", 0, 0, 0], ["Sn", "1b", 0, 0, 0.5], ["Nb", "2d", "1/3", "2/3", 0.2371], ["S", "2c", 0, 0, 0.144], ["S", "2c", 0, 0, 0.3304]], "relaxed_in": "r²SCAN", "starting_structure": "a calculated one from the Open Quantum Materials Database"}, "ground_state": {"method": "r²SCAN", "program": "dft", "energy_above_hull_meV_per_atom": 21, "magnetic_order": "none"}, "notes_on_the_results": {"notes": ["By Löwdin's projections, Sn's valence shell holds 1.71 s and 2.08 p electrons, of which the p orbital along the axis of Vzz holds 0.56 electrons, and the two across it 0.76 each on average. These counts move charge from anions to cations, so they compare only between sites with like neighbours, and to about 0.03 electron. In our tests such counts followed large changes of a gradient, but not always those of about 10%. In a few test crystals an s electron was worth about +3.6 mm/s of shift, and a p electron −0.4."]}, "run_times": {"this_property": ["r²SCAN single point with electric field gradients, 2 runs (8 atoms): 8 s (2,304 k-points) and 9 s (1,444 k-points) on 16 vCPUs (AMD EPYC).", "r²SCAN single point (8 atoms, 576 k-points): 20 s on 4 vCPUs (AMD EPYC).", "Together these used 5.9 vCPU-minutes."]}}